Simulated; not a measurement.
{"fragment": "MoF5", "formula": "MoF5", "face": "Mo₅Si₃(110)", "about": "Part of a network of reactions for the thermal atomic layer deposition of Mo5Si3 on itself. The slab was cut from the crystal at rev-vdW-DF2's lattice (a = 9.661, c = 4.905 Å), and is 6.8 Å thick, with its lowest 39% of atoms held and Si outermost. In rev-vdW-DF2 it had the lowest surface energy of 18 endings of 3 low-index faces that aren't polar, each in its smallest cell, at chemical potentials midway between those of the film's equilibria with its two neighbouring solids. In rev-vdW-DF2's tests of this slab with Cl, CO and an adatom, a finer k-mesh than the energies' moved an energy of adsorption by up to 0.01 eV (0.7%), a wider cell (where the site was the same) by 0.010 eV (0.5%), and more held layers by 0.11 eV (5.8%), where the percentages are of those energies' mean size.", "method": "Plane-wave PAW DFT. rev-vdW-DF2 made the structures and vibrations, from starts that learned potentials proposed, and r²SCAN+rVV10, optB88-vdW and RPBE are single points on those structures. optB88-vdW is close kin to rev-vdW-DF2, so their agreement shows little, and RPBE has no dispersion, so it binds large fragments too weakly. A star marks what is adsorbed. Each fragment is alone in its cell on a clean face, where a film that grows is crowded and rough. Energies are electronic, with no zero-point energy unless they say so. The slab is Mo30Si24, with its lowest 21 atoms held, in a cell of 1.01 nm² by 22.5 Å, with a dipole correction. Its k-mesh is 2×2 shifted for structures and 3×3 for energies, which are extrapolated from a Gaussian smearing of 0.2 eV. Each energy had a search for lower electronic states. rev-vdW-DF2's also tested for a magnet, and the other methods have spin only where it found one. Free molecules and solids were relaxed in rev-vdW-DF2 too, in cells and meshes of their own, and each method has one cutoff for them and the slab. Atoms count as bonded within 1.22 times the sum of their covalent radii plus 0.1 Å, and hollows of different stacking aren't told apart. Wavenumbers are with the slab held still, so by the reduced mass the stretch of a bond to one of its atoms is too low, by up to about half where that atom is much the lighter.", "search": "The learned potential PET-MAD relaxed 112 starts, which were made by bringing the free molecule down onto the face, and as that could put its centre on the slab, 72 more that were docked. It then tried 96 changes to the lowest. Another learned potential relaxed 144 more starts. DFT relaxed 5 of the proposed structures.", "known_errors": ["Against 9 binding energies of H, O and small molecules on Ru, Rh and Ir, derived from measurements, the mean absolute error was 0.33 eV (29% of the mean size) in rev-vdW-DF2, 0.49 (43%) in r²SCAN+rVV10, 0.33 (29%) in optB88-vdW and 0.29 (25%) in RPBE. In rev-vdW-DF2, all of them were too strong. RPBE's error is mostly that of NH₃ and two alkanes, which it binds too weakly or not at all. In rev-vdW-DF2, 7 differences between them of over 0.2 eV (0.61 on average) were 25% off, and 100% had the right sign. So rev-vdW-DF2 missed our pass mark (0.2 eV and 25%, with differences under 50% off and 85% right in sign). Trends between faces are barely tested. No measured case had a halogen, a precursor or a large ligand, or was on Mo or a compound.", "In all 26 whole reactions that were checked against tabulated enthalpies (of metal halides, carbonyls and RuO₄), all four methods put the way from the gaseous precursor to the film too far uphill, by a mean 1.6 to 1.9 eV a molecule (47% to 57% of the mean size). Their spread doesn't show this error, and how it's shared among the steps is unknown.", "A random 75 early fragments were searched again, about three times as hard and from another seed. In rev-vdW-DF2 that found a state over 0.1 eV lower (3% of a mean formation energy) in 6 of them, by at most 0.8 eV. The larger ones among them had had about 50 to 65 starts on PET-MAD, where later ones have 112."], "first_starts_that_became_something_else_on_PET-MAD": {"MoF4* + F*": 10, "MoF3* + 2 F*": 5, "MoF2* + 3 F*": 1}, "adsorption_energy_eV": {"reaction": "MoF5(g) → MoF5*", "unpaired_electrons_in_the_gas": 1, "rev-vdW-DF2": -2.6, "r²SCAN+rVV10": -2.86, "optB88-vdW": -2.7, "RPBE": -1.17, "range": "1.69 eV, 72% of their mean size (0.26 eV without RPBE)", "signs": "agree"}, "formation_energy_eV": {"reaction": "Mo(solid) + 5 HF(g) → MoF5* + 2.5 H2(g)", "rev-vdW-DF2": -3.22, "r²SCAN+rVV10": -3.72, "optB88-vdW": -3.73, "RPBE": -1.84, "range": "1.89 eV, 60% of their mean size (0.51 eV without RPBE)", "signs": "agree"}, "desorption": {"about": "Whole, by detailed balance with an ideal gas, assuming that every collision sticks with no barrier, on 15 sites a nm². It may react sooner. The adsorbate's atoms vibrate harmonically on a rigid slab, with imaginary modes and those under 50 cm⁻¹ raised to that, which understates the entropy of what is loosely bound.", "°C": [200, 300, 400], "rev-vdW-DF2_zero_point_change_on_adsorbing_eV": 0.04, "free_energy_of_adsorption_at_10_Pa_eV": {"rev-vdW-DF2": [-1.09, -0.78, -0.48], "r²SCAN+rVV10": [-1.35, -1.04, -0.74], "optB88-vdW": [-1.19, -0.88, -0.58], "RPBE": [0.34, 0.65, 0.95]}, "log10_rate_constant_per_s": {"rev-vdW-DF2": [-7.8, -3.1, 0.1], "r²SCAN+rVV10": [-10.6, -5.5, -1.9], "optB88-vdW": [-8.9, -4.0, -0.7], "RPBE": [7.4, 9.4, 10.8], "range": [18.0, 14.9, 12.7], "range_without_RPBE": [2.8, 2.4, 2.0]}}, "in_rev-vdW-DF2": {"bonded": "Mo to 1 Mo and 2 Si; F to 1 Mo; F to 1 Si (×2)", "bonds_to_the_slab_Å": {"Mo1–Mo(s)": [2.39], "Mo1–Si(s)": [2.99, 2.99], "F2–Mo(s)": [2.15], "F4–Si(s)": [1.72], "F6–Si(s)": [1.72]}, "own_bonds_Å": {"Mo1–F2": 2.07, "Mo1–F3": 1.88, "Mo1–F4": 2.29, "Mo1–F5": 1.88, "Mo1–F6": 2.29}, "bader_charge_e": -1.81, "bader_charges_e": {"Mo1": 1.73, "F2": -0.68, "F3": -0.6, "F4": -0.83, "F5": -0.6, "F6": -0.83}, "work_function_eV": {"clean": 4.92, "with_it": 5.22}, "d_band_centre_of_the_bonded_atoms_when_clean_eV": -0.32, "largest_move_of_a_slab_atom_Å": 0.14, "wavenumbers_cm-1": "52 88 96 129 144 182 201 238 243 276 314 338 342 399 461 486 588 636", "poses_and_their_eV_above_it_on_the_structures_mesh": [["Mo to 1 Mo and 2 Si; F to 1 Mo; F to 1 Si (×2)", 0.0], ["Mo to 1 Mo and 2 Si; F to 2 Mo; F to 1 Si", 0.45], ["Mo to 3 Mo and 3 Si; F to 1 Si (×2); F to 1 Mo (×2)", 0.69], ["Mo to 3 Mo and 3 Si; F to 1 Mo (×3); F to 1 Si", 0.81]], "structure_Å": "Mo1 0.00 0.00 1.50; F2 -1.39 -1.50 1.20; F3 0.94 -1.54 2.01; F4 0.44 2.24 1.69; F5 -1.61 0.82 2.01; F6 2.20 0.60 1.69; Mo(s) 0.08 0.08 -0.89; Si(s) 0.52 2.54 0.00; Si(s) 2.50 0.70 0.00; Mo(s) -1.78 -1.92 -0.88"}, "doubts": ["Some of these results are doubtful; see the notes after them."], "notes_on_the_results": {"doubts": ["In DFT 1 of its 5 starts didn't stay whole, and the lowest of those became MoF4* + F*, so this minimum may be a high and short-lived one, whose energy is no guide to how strongly the face binds it."]}, "run_times": ["a search for a fragment's poses with the learned potential PET-MAD (60 atoms): 789 s on 16 vCPUs (AMD EPYC).", "relaxations with a learned potential, and not DFT (60 atoms): 23 s on one shared H100.", "rev-vdW-DF2 relaxation of a slab, 6 runs (54 to 60 atoms): 20 to 270 s each on 16 vCPUs (AMD EPYC, Intel Xeon).", "rev-vdW-DF2 single point on a slab, with a search for lower electronic states, 3 runs (54 to 60 atoms): 14 to 130 s each on 16 vCPUs (AMD EPYC, Intel Xeon).", "r²SCAN+rVV10 single point on a slab, with a search for lower electronic states, 2 runs (54 to 60 atoms): 105 to 119 s each on 16 vCPUs (Intel Xeon).", "optB88-vdW single point on a slab, with a search for lower electronic states, 2 runs (54 to 60 atoms): 19 to 25 s each on 16 vCPUs (AMD EPYC).", "RPBE single point on a slab, with a search for lower electronic states, 2 runs (54 to 60 atoms): 16 to 47 s each on 16 vCPUs (AMD EPYC, Intel Xeon).", "rev-vdW-DF2 force constants of an adsorbate by finite differences in the DFT code (60 atoms): 277 s on 16 vCPUs (AMD EPYC)."]}